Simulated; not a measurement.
{"reaction": "NiCp2 → NiCp + Cp", "what": "Loss of Cp from bis(cyclopentadienyl)nickel as a radical, in the gas", "ligands": {"Cp": "cyclopentadienyl"}, "about": "Each species is calculated as one uncharged molecule in vacuum, in its lowest form found, whatever its form in a real solid, liquid or vapour. Molecules are chosen to fill series, and some have never been made.", "series": ["Loss of Cp from MCp2 as a radical, in the gas", "Loss of X from NiX2 as a radical, in the gas"], "method": {"program": "The DFT code, in Gaussian basis sets, with all electrons and scalar relativity (X2C).", "structures": "Shapes, conformers and spins were searched with the learned potential OrbMol-v2. The lowest few of each spin were then relaxed in PBE0-D3(BJ), which also gave the harmonic vibrations. That used x2c-TZVPPall on C and H, and the energies' basis on other atoms.", "energies": "Single points on those structures, each with a search for lower electronic states, in x2c-TZVPPall (quadruple zeta from K on) with added diffuse functions, and with no counterpoise correction. Open shells are unrestricted, and so is a singlet where that lowers it. Each species has the spin that is lowest in ωB97M-V, which is the main method. ωB97M(2) is a double hybrid. Its second-order term can fail badly for a partly filled d shell, above all in the first row.", "CCSD(T)": "On restricted Hartree–Fock orbitals, in x2c-TZVPPall, plus MP2's change on going to x2c-QZVPPall with added diffuse functions. Hf to Hg instead have cc-pwCVTZ-PP and cc-pwCVQZ-PP, with core potentials. The valence is correlated, with any shells just under it, and the rest is frozen. It isn't extrapolated to a complete basis.", "thermal_terms": "An ideal gas at 1 bar, of rigid rotors with PBE0-D3(BJ)'s unscaled harmonic vibrations. The entropy of modes under about 100 cm⁻¹ is damped by Grimme's formula. Only one conformer counts, so entropies and free energies of floppy molecules are rough. All the methods share these terms, and the spin–orbit shift.", "charges_and_bond_orders": "Intrinsic charges and spin populations come from the DFT code's own form of intrinsic atomic orbitals, and bond orders are Wiberg–Mayer indices in similar orbitals.", "spin_orbit_coupling": "Only degenerate radicals' first-order lowering is counted, from their PBE0 orbitals, or for a free atom from the DFT code's built-in PBE atom."}, "check_against_measurements": "This reaction counts as unchecked, as the check had too few cases like it. On 30 measured transition metals' bond enthalpies (nearly all to F, Cl or methyl, and none of them to Zr or Hf), ωB97M-V is off by a mean of 18 kJ/mol (4.8%), and passes the marks that were set beforehand.", "check_of_the_search": "Of 139 random reactions that were searched again, with 2.5 times the effort and other random starts, 0 of 263 species and 2 of 32 saddles came out over 4 kJ/mol lower. The largest fall in a barrier was 41 kJ/mol (13%). The reaction enthalpies moved by a mean of 0.1 kJ/mol (0.04%). That leaves out 1 whose repeat hadn't ended.", "doubts": ["Some of these results are doubtful; see the notes after them."], "products_less_reactants": {"enthalpy_at_298_K_kJ_per_mol": {"ωB97M-V": 333.9, "PBE0-D3(BJ)": 342.6, "r²SCAN-D4": 372.4, "ωB97M(2)": 365.4, "CCSD(T)": 372.3}, "agreement": "The 5 values agree on its sign. They span 38 kJ/mol, or 12% of ωB97M-V's.", "its_parts_kJ_per_mol": {"ωB97M-V electronic energy": 352.0, "spin–orbit shift": -3.5, "PBE0-D3(BJ) zero-point energy": -19.4, "heating to 298 K": 4.8}, "PBE0-D3(BJ)_entropy_at_298_K_J_per_mol_K": 205, "ωB97M-V_Gibbs_energy_at_1_bar_kJ_per_mol": {"298 K": 273, "500 K": 232, "700 K": 191}, "D3(BJ)_dispersion's_part_of_PBE0's_value_kJ_per_mol": 14.5}, "the_broken_bond_in_PBE0-D3(BJ)": {"ligand": "Cp", "binds": "by 5 of its 5 possible donor atoms", "distances_Å": {"Ni–C": [2.182, 2.182, 2.182, 2.183, 2.184]}, "sum_of_those_bonds'_orders": 0.9, "ligand's_intrinsic_charge_e": -0.58, "ligand's_Bader_charge_e": -0.42, "electronic_energy_to_part_the_unrelaxed_fragments_kJ_per_mol": 387, "their_relaxation_afterwards_kJ_per_mol": {"the rest": -6, "the ligand": -18}}, "repeat_with_ωB97M-V's_structures": {"reaction": {"enthalpy_at_298_K_kJ_per_mol": {"ωB97M-V": 333.3, "PBE0-D3(BJ)": 342.1, "r²SCAN-D4": 370.9, "ωB97M(2)": 362.8}, "change_from_the_first_kJ_per_mol": {"ωB97M-V electronic energy": 0.1, "zero-point energy": -0.6}}}, "ceilings_on_the_rate": {"method": "A rough ceiling, as no path was searched: the equilibrium constant, times the rate at which the two products would rejoin if every collision of hard spheres 5 Å across did so, and at most kT/h. A barrier to rejoining, a change of spin or the need to line up makes the real rate lower, perhaps by powers of ten. It's the forward rate alone, in the high-pressure limit, so a small molecule at a reactor's pressure can be far slower, and a surface far faster. The rates aren't checked against measurements, and an error of 10 kJ/mol changes one 8-fold at 300 °C. The methods share their entropies, whose error can be tenfold too, and isn't in the spread.", "200 °C": {"log10_of_the_rate_per_s": {"PBE0-D3(BJ)": -17.4, "r²SCAN-D4": -20.6, "ωB97M(2)": -19.9, "CCSD(T)": -20.6}, "spread_across_methods_in_powers_of_ten": 4.2, "in_ωB97M-V": {"set_by": "the products' parting", "ΔH_kJ_per_mol": 334, "log10_of_the_prefactor_of_exp(−ΔH/RT)_per_s": 20.5}}, "300 °C": {"log10_of_the_rate_per_s": {"PBE0-D3(BJ)": -10.8, "r²SCAN-D4": -13.5, "ωB97M(2)": -12.9, "CCSD(T)": -13.5}, "spread_across_methods_in_powers_of_ten": 3.5, "in_ωB97M-V": {"set_by": "the products' parting", "ΔH_kJ_per_mol": 334, "log10_of_the_prefactor_of_exp(−ΔH/RT)_per_s": 20.4}}, "400 °C": {"log10_of_the_rate_per_s": {"PBE0-D3(BJ)": -6.2, "r²SCAN-D4": -8.5, "ωB97M(2)": -8.0, "CCSD(T)": -8.5}, "spread_across_methods_in_powers_of_ten": 3.0, "in_ωB97M-V": {"set_by": "the products' parting", "ΔH_kJ_per_mol": 333, "log10_of_the_prefactor_of_exp(−ΔH/RT)_per_s": 20.3}}}, "species": [{"species": "NiCp2", "name": "bis(cyclopentadienyl)nickel", "formula": "C10H10Ni", "spin": "triplet", "⟨S²⟩_in_ωB97M-V": 2.011, "spins_tried": ["singlet", "triplet"], "electronic_energies_of_other_low_spins_over_this_one_kJ_per_mol": {"broken-symmetry singlet (a mixture of spins, with ⟨S²⟩ = 1.01 in ωB97M-V)": {"ωB97M-V": 43.5, "PBE0-D3(BJ)": 39.6, "r²SCAN-D4": 33.7, "ωB97M(2)": 24.5}}, "starts_relaxed": {"by the learned potential": 38, "by DFT, until clearly higher": 2}, "in_PBE0-D3(BJ)": {"bonds_to_the_centre": [{"ligand": "Cp", "count": 2, "binds": "by 5 of its 5 possible donor atoms", "distances_Å": {"Ni–C": [2.182, 2.182, 2.182, 2.183, 2.183]}, "sum_of_those_bonds'_orders": 0.9, "ligand's_intrinsic_charge_e": -0.58}], "angles_degrees": {"Cp–Ni–Cp": [180]}, "centre's_charge_e": {"intrinsic": 1.17, "Bader": 0.85}, "centre's_intrinsic_spin_population": 1.32, "dipole_moment_D": 0.0, "highest_filled_level_eV": -5.26, "orbital_gap_eV": 4.28, "zero_point_energy_kJ_per_mol": 439.7, "entropy_at_298_K_J_per_mol_K": 398, "strongest_harmonic_infrared_bands_[cm⁻¹,km/mol]": [[368, 16], [796, 256], [814, 6], [1034, 64], [3259, 12]], "atoms_Å": "Ni 0.000 0.000 0.000; C 2.019 0.710 -0.426; C 2.089 -0.316 0.547; C 1.582 -1.504 -0.032; C 1.197 -1.213 -1.363; C 1.468 0.156 -1.607; H 2.317 1.738 -0.287; H 2.451 -0.207 1.558; H 1.488 -2.460 0.460; H 0.759 -1.907 -2.063; H 1.272 0.687 -2.525; C -2.145 -0.348 -0.209; C -1.876 1.020 -0.455; C -1.324 1.576 0.724; C -1.252 0.552 1.699; C -1.759 -0.638 1.122; H -2.555 -1.051 -0.918; H -2.046 1.543 -1.384; H -0.999 2.597 0.852; H -0.864 0.655 2.700; H -1.825 -1.599 1.606"}}, {"species": "NiCp", "name": "(cyclopentadienyl)nickel", "formula": "C5H5Ni", "spin": "doublet", "⟨S²⟩_in_ωB97M-V": 0.755, "spins_tried": ["doublet", "quartet"], "electronic_energies_of_other_low_spins_over_this_one_kJ_per_mol": {"quartet": {"ωB97M-V": 62.7, "PBE0-D3(BJ)": 36.4, "r²SCAN-D4": 17.5, "ωB97M(2)": 68.2}}, "starts_relaxed": {"by the learned potential": 50, "by DFT, until clearly higher": 2}, "in_PBE0-D3(BJ)": {"bonds_to_the_centre": [{"ligand": "Cp", "count": 1, "binds": "by 5 of its 5 possible donor atoms", "distances_Å": {"Ni–C": [2.12, 2.122, 2.142, 2.143, 2.147]}, "sum_of_those_bonds'_orders": 0.92, "ligand's_intrinsic_charge_e": -0.82}], "centre's_charge_e": {"intrinsic": 0.82, "Bader": 0.54}, "centre's_intrinsic_spin_population": 0.88, "dipole_moment_D": 2.37, "highest_filled_level_eV": -4.98, "orbital_gap_eV": 2.88, "zero_point_energy_kJ_per_mol": 214.9, "entropy_at_298_K_J_per_mol_K": 317, "strongest_harmonic_infrared_bands_[cm⁻¹,km/mol]": [[756, 6], [808, 137], [1010, 29], [1023, 29], [3252, 8]], "atoms_Å": "Ni 0.000 0.000 0.000; C 1.998 0.592 -0.501; C 1.852 -0.802 -0.717; C 1.501 -1.404 0.530; C 1.460 -0.389 1.525; C 1.733 0.849 0.879; H 2.287 1.326 -1.237; H 2.011 -1.323 -1.648; H 1.350 -2.460 0.697; H 1.277 -0.533 2.579; H 1.790 1.814 1.360"}}, {"species": "Cp", "name": "cyclopentadienyl radical", "formula": "C5H5", "smiles": "[CH]1C=CC=C1", "spin": "doublet", "⟨S²⟩_in_ωB97M-V": 0.767}], "notes_on_the_results": {"doubts": ["ωB97M-V's reaction energy is 38 kJ/mol below CCSD(T)'s 390 (both electronic), so the main value is unsure."]}, "run_times": ["search over shapes, conformers and spins, with the learned potential OrbMol-v2, 3 runs (10 to 21 atoms): 20 to 141 s each on 4 vCPUs (AMD EPYC, Intel Xeon).", "PBE0-D3(BJ) relaxations and vibrations, in the DFT code (21 atoms): 1,001 s on 8 vCPUs (AMD EPYC).", "single points in four functionals, with PBE0's charges and bond orders, in the DFT code, 3 runs (21 atoms): 293 to 979 s each on 8 vCPUs (AMD EPYC).", "PBE0-D3(BJ) relaxations and vibrations, in the DFT code, 2 runs (10 to 11 atoms): 28 to 460 s each on 4 vCPUs (AMD EPYC).", "single points in four functionals, with PBE0's charges and bond orders, in the DFT code, 5 runs (10 to 11 atoms): 54 to 620 s each on 4 vCPUs (AMD EPYC, Intel Xeon).", "CCSD(T) in a triple-zeta basis, and MP2 in a quadruple-zeta one, in the DFT code (21 atoms): 143 s on one H100.", "CCSD(T) in a triple-zeta basis, and MP2 in a quadruple-zeta one, in the DFT code (11 atoms): 777 s on 16 vCPUs (AMD EPYC).", "CCSD(T) in a triple-zeta basis, and MP2 in a quadruple-zeta one, in the DFT code (10 atoms): 66 s on 8 vCPUs (AMD EPYC).", "PBE0-D3(BJ) single points of the two unrelaxed fragments, in the DFT code (11 atoms): 41 s on 8 vCPUs (AMD EPYC).", "ωB97M-V relaxation and vibrations, in the DFT code (21 atoms): 356 s on 16 vCPUs (AMD EPYC).", "ωB97M-V relaxation and vibrations, in the DFT code, 2 runs (10 to 11 atoms): 289 to 1,327 s each on 8 vCPUs (Intel Xeon)."]}